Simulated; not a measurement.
{"formula": "Li2SrHfCl8", "space_group": "P-1", "property": "Bader charges", "method": {"name": "r²SCAN+rVV10, with Bader's analysis of the density", "program": "our DFT code", "known_error": "In our tests on over 100 crystals, our DFT code's and VASP's mean charges of an element differed by 0.01 e in the median, and by about 0.3 e at most, in perchlorates, where our DFT code's match a calculation with all the electrons."}, "notes": ["Sites are numbered by element in the order of the structure's list, and are given only where an element's atoms differ by 0.05 e or more.", "A Bader charge is not an oxidation state: in a salt it's usually smaller, and in an alloy it also counts how the atoms share the space.", "Our own script averages the atoms' charges, and gives any maximum of the density on a bond between two like atoms of a non-metal or metalloid to those atoms.", "The values leave out spin–orbit coupling.", "The remaining notes are on the crystal's structure and ground state.", "The gap of a halide in r²SCAN+rVV10 is typically 25 to 35% too narrow, by our tests."], "values": {"mean_charges_e": {"Li": 0.9, "Sr": 1.65, "Hf": 2.51, "Cl": -0.75}, "charges_of_unlike_sites_e": {"Cl1": -0.68, "Cl2": -0.75, "Cl3": -0.7, "Cl4": -0.86}, "mean_basin_volumes_Å3": {"Li": 3.7, "Sr": 19.4, "Hf": 11.4, "Cl": 33.7}}, "structure": {"cell": {"a": 6.265, "b": 6.482, "c": 8.243, "alpha": 69.81, "beta": 89.68, "gamma": 80.14}, "sites": [["Li", "2i", 0.4675, 0.347, 0.1855], ["Sr", "1a", 0, 0, 0], ["Hf", "1b", 0, 0, 0.5], ["Cl", "2i", 0.1306, 0.2206, 0.6529], ["Cl", "2i", 0.0973, 0.2607, 0.2172], ["Cl", "2i", 0.3558, 0.7666, 0.5371], ["Cl", "2i", 0.4194, 0.733, 0.0598]], "relaxed_in": "r²SCAN+rVV10", "starting_structure": "a calculated one from the Alexandria database"}, "ground_state": {"method": "r²SCAN+rVV10", "program": "our DFT code", "energy_above_hull_meV_per_atom": 65, "magnetic_order": "none"}, "run_times": {"this_property": ["Our DFT code, r²SCAN+rVV10 single point with Bader charges (12 atoms, 144 k-points): 8 s on 16 vCPUs (AMD EPYC)."]}}